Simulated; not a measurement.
{"formula": "ZnSnP2O7", "space_group": "P-1", "property": "effective masses", "method": {"name": "r²SCAN without spin–orbit coupling or phonons, as the bare bands' conductivity masses, averaged over each edge's carriers at 300 K", "program": "The DFT code and BoltzTraP2 26.3.1", "known_error": "In our tests against HSE06 with spin–orbit coupling, r²SCAN's mean masses were 8% off for the electrons of 12 semiconductors and 13% off for the holes of nine, which were mostly too light."}, "notes": ["A carrier's mass is the harmonic mean over directions.", "The distance to the next band is the least at one k-point, among the states within 0.1 eV of the edge.", "Coordinates of k are in the reciprocal axes of the conventional cell.", "The remaining notes are on the crystal's structure and ground state.", "The gap in r²SCAN is typically 20 to 30% too narrow, by our tests."], "caution": "The crystal's structure or ground state is in some doubt; see the notes after the results.", "structure": {"cell": {"a": 6.816, "b": 6.854, "c": 7.269, "alpha": 70.4, "beta": 85.64, "gamma": 73.87}, "sites": [["Zn", "2i", 0.2106, 0.4609, 0.0798], ["Sn", "2i", 0.268, 0.7786, 0.4065], ["P", "2i", 0.1834, 0.3092, 0.7083], ["P", "2i", 0.3653, 0.8359, 0.8269], ["O", "2i", 0.033, 0.28, 0.5862], ["O", "2i", 0.0809, 0.4106, 0.8653], ["O", "2i", 0.2146, 0.834, 0.6846], ["O", "2i", 0.318, 0.0767, 0.8363], ["O", "2i", 0.3329, 0.4303, 0.5905], ["O", "2i", 0.3338, 0.6959, 0.0335], ["O", "2i", 0.413, 0.2179, 0.2352]], "relaxed_in": "r²SCAN", "starting_structure": "a calculated one from the Materials Project"}, "values": {"electron_mass_mₑ": 2.5, "electron_masses_by_direction_mₑ": {"at 21° from [11−1]": 1.5, "at 14° from the normal to the ac plane": 2.8, "at 19° from c": 5.7}, "electron_density_of_states_mass_mₑ": 5.4, "effective_density_of_conduction_states_at_300_K_per_cm3": 3.1e+20, "conduction_bottom_at": "near k = (0.14, 0.32, 0.13)", "distance_to_the_next_conduction_band_eV": 0.37, "hole_mass_mₑ": 1.7, "hole_masses_by_direction_mₑ": {"at 10° from [10−1]": 1.2, "at 4° from [1−11]": 1.9, "at 19° from b": 2.8}, "hole_density_of_states_mass_mₑ": 1.7, "effective_density_of_valence_states_at_300_K_per_cm3": 5.7e+19, "valence_top_at": "zone-boundary point k = (0.5, 0.5, 0.5)", "distance_to_the_next_valence_band_eV": 0.28}, "ground_state": {"method": "r²SCAN", "program": "dft", "energy_above_hull_meV_per_atom": 39, "magnetic_order": "none"}, "notes_on_the_results": {"notes": ["The remaining notes are on the crystal's structure and ground state.", "Another structure of this formula, one from the Materials Project in space group P2_1/c, lies 7 meV per atom below the crystal."]}, "run_times": {"this_property": ["r²SCAN single point with band energies, 5 runs (22 atoms, 36 k-points): from 15 s (bands at 91 k-points) to 29 s (bands at 320 k-points) on 16 vCPUs (AMD EPYC), summing to 1.8 min.", "r²SCAN single point with band energies (22 atoms, 36 k-points, bands at 1 k-point): 10 s on 4 vCPUs (AMD EPYC).", "BoltzTraP2, band interpolation and Boltzmann transport (22 atoms, 4 bands, 606 irreducible k-points): 6 s on 4 vCPUs (Intel Xeon).", "Together these used 30 vCPU-minutes."]}}